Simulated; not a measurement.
{"step": "Ge• + H₂ → Ge–H + H", "site": "a dangling bond on Ge, backed by three Ge", "place": "0.6 Å into the Ge from interface 1, the upper (001) face of Ge under HfO₂", "stack": "HfO₂ on Ge(001)", "series": ["a molecule that passivates one dangling bond and frees an H atom (at H94, a dangling bond on Ge, backed by three Ge) in a stack of HfO₂ on Ge(001), by the molecule", "the step X• + H₂ → X–H + H (X is the site's own atom), at the dangling bonds in a stack of HfO₂ on Ge(001)"], "model": "The clean cell has 215 atoms and is 11.4 × 11.4 Å in the plane. It repeats 15 Å of Ge and 13 Å of amorphous HfO₂, with no vacuum. The cell is a periodic stack of 15 Å of Ge(001), at its own r²SCAN lattice in the plane, and 13 Å of amorphous HfO₂, of about 10.0 g/cm³. The channel's two faces have 24 Ge–O and 4 Ge–H bonds, and 2 Ge–Ge between their own atoms. The film has just enough oxygen to close every shell. The learned potentials NEP89 and PET-MAD melted the film and cooled it over about 160 ps, with restraints that kept the faces' chosen bonds, the layers and a small dipole, and kept it from crystallising. It was chosen from several such quenches for a clean gap and a weak field in the channel, in r²SCAN. r²SCAN made and undid 12 defects in it, to let it settle, and relaxed its atoms and its period. A real interface has many local structures, and this is only one model.", "method": "Plane-wave PAW DFT in our DFT code, with waves that fade out about a cutoff of 510 eV and end at 561, the one k-point (¼, ¼, ¼) and 0.01 eV of Gaussian smearing. A model of springs sketched routes for this step, with its possible partners and the sides from which they meet. A learned potential followed those, and proposed 3 routes. The meta-GGA r²SCAN took a single point at each one's top, and relaxed the ends of each, with all atoms free in a fixed lattice. It ran a climbing-image nudged elastic band of five inner images on 1 of them. The screened hybrid HSE06 then relaxed that route's ends and band again. The values in the double range-separated hybrid HISS and the long-range corrected hybrid LC-ωPBE are single points on HSE06's structures. The values in r²SCAN+rVV10 and the GGA RPBE are single points on r²SCAN's structures. The periodic images of each stage's fitted dipole are removed by this study's own model of layered dielectrics. Every functional's start, top and end were solved with a search for lower electronic states. This is one step at one site of one model, and another mechanism can be lower. The energies have no vibrations, tunnelling or temperature.", "known_errors": "Against 10 measured activation energies of H₂'s reaction with dangling bonds and of the H's loss, with zero-point terms, HSE06 was 0.35 eV off on average (16% of their size). That missed our marks, but beat predicting no change between like cases. The others' mean misses were: HISS 0.36 eV (17%), r²SCAN 0.39 eV (18%). At the Si and Ge of a channel, its barriers counted from H₂ in the gas were on average 0.33 eV too low (21%), and its energies to free an H atom 0.48 eV too high (18%). Some of the measured barriers count from H₂ dissolved in the oxide, which could move that first error by 0.1 eV (6%) either way. Those are all in Si, SiGe, SiC or SiO₂, and no other material's, passivant's or step's energy was checked. In 162 cases drawn at random, a wider search from another seed found a top over 0.1 eV lower in r²SCAN for 11, by up to 1.05 eV (65% of its barrier). In 124 cases, VASP's r²SCAN barrier on the same structures differed by 0.01 eV on average (0.9%). A site alone was relaxed once from the clean stack's structure, with no search for lower forms. ", "notes": ["In HSE06 and r²SCAN the H that is given off ends bonded to Ge82, and not as a free atom.", "The two paths differ in whether O125–Hf166, O150–Hf197, O150–Hf202, O111–Hf160 and O125–Hf202 change, so some of the functionals' spread may come from that.", "In HSE06, HISS and LC-ωPBE the end has spin or a change of bonds elsewhere in the stack. Its energy then depends on this thin cell, so no barrier or reaction energy uses it.", "In r²SCAN, r²SCAN+rVV10 and RPBE the top has a hole in the stack's own bands, or on atoms further from the site. Its energy then may depend on this thin cell, so no barrier or reaction energy uses it.", "In r²SCAN, r²SCAN+rVV10 and RPBE the end has a hole in the stack's own bands, or on atoms further from the site. Its energy then may depend on this thin cell, so no barrier or reaction energy uses it."], "conventions": "The reaction energy is the end's less the start's. Each is this route's own local minimum, with the reactants or the products side by side, and their lowest form can lie well under it. Atoms keep their numbers in the clean stack, but for added ones and the site's own H, which follow those, and z runs across the layers. Each near atom is given in one periodic image, so a bond may cross the cell's edge. An IAO charge is an atom's charge in our DFT code's intrinsic atomic orbitals.", "bonds_in_HSE06": {"broken": ["Ge74–Ge82", "Ge82–O89", "Hf122–H216", "O125–Hf166", "O150–Hf197", "O150–Hf202", "H216–H217"], "formed": ["Ge82–O181", "Ge82–H217", "Ge83–H216", "O111–Hf160", "O125–Hf202"]}, "barrier_eV": {"HSE06": 1.31, "HISS": 1.59}, "agreement_of_the_functionals": {"spread_of_the_barrier": "0.66 eV, or 50% of HSE06's barrier"}, "paths": {"HSE06": {"distance_along_it_angstrom": [0.0, 1.29, 2.55, 4.01, 4.96, 6.43, 7.64], "uncorrected_energy_eV": [0.0, 0.04, 0.11, 0.36, 1.31, 0.53, 0.05], "lengths_angstrom": {"Ge74–Ge82": [2.46, 2.46, 2.46, 2.47, 2.85, 3.57, 3.71], "Ge82–O89": [1.85, 1.85, 1.85, 1.86, 1.86, 1.97, 2.68], "Ge82–O181": [3.5, 3.51, 3.51, 3.46, 3.04, 2.44, 1.82], "Ge82–H217": [3.63, 3.12, 3.04, 2.41, 1.72, 1.52, 1.53], "Ge83–H216": [3.34, 2.8, 2.81, 2.28, 1.72, 1.51, 1.52], "O111–Hf160": [2.94, 2.89, 2.89, 2.9, 2.89, 2.85, 2.53], "Hf122–H216": [2.32, 2.82, 3.18, 4.14, 4.57, 5.18, 5.22], "O125–Hf166": [2.38, 2.38, 2.37, 2.38, 2.38, 2.46, 2.91], "O125–Hf202": [2.84, 2.83, 2.84, 2.82, 2.81, 2.75, 2.38], "O150–Hf197": [2.75, 2.78, 2.78, 2.82, 2.84, 2.91, 3.19], "O150–Hf202": [2.4, 2.42, 2.41, 2.41, 2.41, 2.46, 2.92], "H216–H217": [0.76, 0.75, 0.74, 0.75, 0.99, 2.08, 2.27]}}, "r²SCAN": {"distance_along_it_angstrom": [0.0, 1.38, 1.54, 2.89, 4.23, 5.45, 6.55], "uncorrected_energy_eV": [0.0, 0.06, 0.07, 0.21, 1.17, 0.54, 0.08], "lengths_angstrom": {"Ge74–Ge82": [2.46, 2.45, 2.45, 2.46, 2.9, 3.42, 3.69], "Ge82–O89": [1.86, 1.86, 1.86, 1.87, 1.87, 1.89, 2.73], "Ge82–O181": [3.5, 3.51, 3.51, 3.48, 3.01, 2.77, 1.82], "Ge82–H217": [3.6, 3.05, 3.02, 2.64, 1.71, 1.52, 1.53], "Ge83–H216": [3.29, 2.69, 2.73, 2.34, 1.71, 1.51, 1.52], "Hf122–H216": [2.31, 2.88, 2.86, 3.83, 4.51, 5.07, 5.2], "H216–H217": [0.76, 0.75, 0.74, 0.75, 1.0, 2.05, 2.31]}}}, "hydrogen's_vibrations_in_r²SCAN": {"moving_atoms_with_all_others_held": ["H216", "H217"], "harmonic_modes_per_cm": {"start": [272, 394, 493, 588, 994, 4172], "top": [202, 617, 865, 973, 1185, 1495], "end": [505, 629, 760, 819, 2060, 2170]}, "note": "The top's unstable mode needs atoms that are held here, so it isn't among these, and the top's zero-point term keeps a mode too many.", "zero_point_energy_to_add_eV": {"barrier": {"H": -0.098, "D": -0.069}, "reverse_barrier": {"H": -0.099, "D": -0.07}, "reaction_energy": {"H": 0.002, "D": 0.001}}}, "rates": {"about": "Estimates as (kT/h) exp(−barrier/kT), with any zero-point term above, and with no entropy or tunnelling. They are for atoms that already lie as at that end, so the supply of a reactant isn't in them. A barrier under 0.15 eV has none, nor has a path with no top between its ends, or an end that is held or that lies over a dip. The isotope ratio is from the harmonic partition functions of the modes above. An error of 0.1 eV is a factor of 18 at 125 °C, and of 6 at 400 °C.", "forward at 125 °C": {"log10_per_second": {"HSE06": -2.4, "HISS": -6.0}, "spread_in_decades": 8.4, "rate_over_that_with_D_for_every_moving_H": 2.8}, "forward at 400 °C": {"log10_per_second": {"HSE06": 4.1, "HISS": 2.0}, "spread_in_decades": 5.0, "rate_over_that_with_D_for_every_moving_H": 1.9}}, "electrons_in_HSE06": {"gap of Ge, eV": 0.67, "start": {"iao_charges": {"H216": 0.02, "H217": 0.04, "Ge83": 0.1}, "hirshfeld_spins": {"Ge83": 0.46}, "localised orbitals over the valence edge of Ge": [{"eV": -0.6, "spin": "up", "filling": 1.0, "largest_shares": {"Ge83": 0.28, "Ge73": 0.05}}, {"eV": 0.48, "spin": "down", "filling": 0.0, "largest_shares": {"Ge83": 0.29, "Ge86": 0.06, "Ge73": 0.06, "Ge80": 0.05}}]}, "top": {"iao_charges": {"H216": 0.06, "H217": -0.06, "Ge83": 0.04}, "hirshfeld_spins": {"Ge74": 0.17, "Ge83": 0.16, "Ge73": 0.13, "Ge85": 0.04}, "localised orbitals over the valence edge of Ge": [{"eV": 0.17, "spin": "down", "filling": 0.0, "largest_shares": {"Ge74": 0.14, "Ge73": 0.12, "Ge83": 0.12, "Ge85": 0.04}}]}, "end": {"iao_charges": {"H216": -0.02, "H217": -0.1, "Ge83": 0.07}, "hirshfeld_spins": {"Ge74": 0.42}}}, "ends_in_HSE06": {"start": [{"atom": "H216", "bonds_angstrom": {"H217": 0.757, "Hf122": 2.319}, "bond_angles_degrees": [81.6]}, {"atom": "H217", "bonds_angstrom": {"H216": 0.757}}, {"atom": "Ge83", "bonds_angstrom": {"Ge80": 2.454, "Ge73": 2.478, "Ge86": 2.517}, "bond_angles_degrees": [103.2, 106.0, 106.5]}], "end": [{"atom": "H216", "bonds_angstrom": {"Ge83": 1.519}}, {"atom": "H217", "bonds_angstrom": {"Ge82": 1.53}}, {"atom": "Ge83", "bonds_angstrom": {"H216": 1.519, "Ge80": 2.405, "Ge73": 2.476, "Ge86": 2.496}, "bond_angles_degrees": [105.6, 107.5, 108.5, 110.5, 111.1, 113.5]}]}, "near_atoms_in_HSE06_angstrom": {"start": {"H217": [-1.47, -1.7, 0.76], "H216": [-2.17, -1.46, 0.57], "Ge82": [1.54, -1.32, -1.23], "Ge83": [-1.68, 1.27, -1.28], "O211": [1.12, -0.56, 2.2], "O89": [0.41, -2.54, -0.42], "O181": [1.97, 1.74, 0.41], "O174": [-0.8, 1.69, 1.84], "O93": [2.44, -1.05, 0.21], "Ge73": [0.24, 0.34, -2.54], "Hf197": [-0.18, 0.44, 3.35], "Hf203": [0.78, 3.01, 1.44], "Hf137": [1.39, -2.57, 1.82], "O146": [-1.96, -0.41, 3.05], "Ge86": [-3.43, -0.52, -1.47], "O115": [-0.55, -2.69, 2.68], "O97": [-4.07, -0.79, 0.13], "Ge81": [-0.81, -3.79, -1.02], "O136": [-1.0, 4.0, 1.02], "Ge78": [-2.39, -2.5, -2.51], "Hf205": [-2.54, 2.8, 2.15], "Hf122": [-2.66, -2.36, 2.65], "O120": [-3.91, 2.09, 0.7], "Ge74": [3.08, -2.46, -2.78], "O92": [-1.5, -4.48, 0.4], "Ge80": [-2.52, 3.18, -2.58], "Hf139": [-5.0, 0.33, 1.51], "O150": [-2.11, 2.23, 4.16], "O175": [-4.39, -1.16, 2.96], "Hf202": [-3.34, 0.2, 4.49], "Hf166": [-0.05, -3.02, 4.75], "O169": [-4.27, -3.38, 1.59], "O125": [-2.36, -2.46, 4.72], "Hf160": [-5.62, 0.68, 6.78], "O111": [3.75, 0.88, 8.95]}, "top, those over 0.1 Å from the start": {"H217": [0.0, 0.0, 0.0], "H216": [-0.69, 0.71, -0.1], "Ge82": [1.14, -0.95, -0.87], "Ge83": [-1.66, 1.31, -1.38], "O89": [0.34, -2.53, -0.32], "O174": [-0.78, 1.71, 1.94], "Ge73": [0.17, 0.38, -2.82], "O97": [-3.84, -0.82, 0.24], "Ge74": [2.91, -2.26, -2.68]}, "end, those over 0.1 Å from the start": {"H217": [-0.3, -0.3, 0.21], "H216": [-1.24, 1.74, -0.17], "Ge82": [1.05, -0.08, -0.46], "Ge83": [-1.68, 1.36, -1.57], "O211": [1.27, -0.64, 2.24], "O89": [0.33, -2.66, -0.27], "O181": [1.73, 1.44, 0.28], "O174": [-0.74, 1.69, 2.02], "Ge73": [0.29, 0.4, -2.73], "Hf197": [-0.18, 0.21, 3.31], "Hf137": [1.35, -2.63, 1.52], "Ge86": [-3.33, -0.5, -1.41], "O97": [-3.79, -0.82, 0.26], "Ge81": [-0.84, -3.8, -0.9], "O136": [-0.94, 3.93, 1.06], "O120": [-3.97, 2.03, 0.76], "Ge74": [3.0, -2.32, -2.68], "O92": [-1.6, -4.58, 0.47], "Ge80": [-2.62, 3.26, -2.71], "Hf139": [-4.89, 0.28, 1.55], "O150": [-2.15, 2.55, 4.2], "Hf202": [-3.44, -0.04, 4.56], "Hf166": [0.12, -3.1, 4.63], "O125": [-2.68, -2.3, 4.71], "Hf160": [-5.7, 0.62, 6.88], "O111": [3.87, 0.87, 8.66]}}, "in_a_second_code_eV": {"about": "r²SCAN single points on the same structures, over the start and uncorrected.", "VASP 6.6.1": {"top": 1.16, "end": 0.09}, "our DFT code": {"top": 1.17, "end": 0.08}}, "run_times": ["r²SCAN relaxation in our DFT code (215 atoms): 202 s on 16 vCPUs (AMD EPYC).", "r²SCAN single point with a search for lower states in our DFT code, 5 runs (214 to 216 atoms): 177 to 335 s each on 32 vCPUs (AMD EPYC, Intel Xeon).", "searches for saddles and their ends with a learned potential, and not DFT (216 atoms): 40 s on one shared H100.", "r²SCAN single point in our DFT code, 3 runs (216 atoms): 146 to 186 s each on 16 vCPUs (AMD EPYC, Intel Xeon).", "r²SCAN relaxation of a reaction's end in our DFT code, 7 runs (214 to 216 atoms): 304 to 940 s each on 16 vCPUs (AMD EPYC, Intel Xeon).", "r²SCAN elastic band in our DFT code (216 atoms): 3,618 s on 32 vCPUs (Intel Xeon).", "HSE06 single point with a search for lower states in our DFT code, 7 runs (214 to 216 atoms): 53 to 79 s each on one H200.", "HSE06 relaxation in our DFT code (215 atoms): 27 s on one H200.", "HSE06 relaxation of a reaction's end in our DFT code, 3 runs (214 to 216 atoms): 39 to 45 s each on one H200.", "HSE06 elastic band in our DFT code (216 atoms): 435 s on one H200.", "HISS single point with a search for lower states in our DFT code, 5 runs (214 to 216 atoms): 69 to 100 s each on one H200.", "RPBE single point with a search for lower states in our DFT code, 5 runs (214 to 216 atoms): 148 to 263 s each on 32 vCPUs (AMD EPYC, Intel Xeon).", "r²SCAN+rVV10 single point with a search for lower states in our DFT code, 5 runs (214 to 216 atoms): 175 to 372 s each on 32 vCPUs (AMD EPYC, Intel Xeon).", "LC-ωPBE single point with a search for lower states in our DFT code, 5 runs (214 to 216 atoms): 118 to 251 s each on one H200.", "r²SCAN displacements of hydrogen in our DFT code, 3 runs (216 atoms): 1,059 to 1,594 s each on 16 vCPUs (AMD EPYC, Intel Xeon)."]}